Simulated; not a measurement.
{"formula": "TiNi15Sb4", "space_group": "P4/mmm", "property": "magnetic ground state among collinear orders", "method": {"name": "r²SCAN", "program": "dft", "known_error": "On metals of V to Ni other than oxides and halides in our tests, it told rightly whether a magnet has a net moment or is an antiferromagnet in 82 of 96, made strong magnets' net moments 14% too large on average, and gave moments to 13 of 22 that have no magnetic order. Its competing phases and elements may have used any of our builds. Put on one zero, their energies agreed within 0.13 meV per atom in nine of ten, but about one magnetic run in fifty ended in another state."}, "notes": ["The moments are spins alone, and a site's is that within a sphere whose radius is about 0.4 of its atom's shortest bond.", "A label such as Ni2 counts that element's sites, in the structure's order.", "The polarisation is averaged over about 0.1 eV.", "Moments that are too large can reverse the polarisation's sign, as they do in iron.", "The values leave out spin–orbit coupling.", "In our tests r²SCAN made most magnetic metals' net moments too large, a few by over half. A weak moment can be several times too large, and even a large one may not be real."], "caution": "Some of these results are doubtful; see the notes after them.", "structure": {"cell": {"a": 3.675, "c": 18.28}, "sites": [["Ti", "1a", 0, 0, 0], ["Ni", "1c", 0.5, 0.5, 0], ["Ni", "2e", 0, 0.5, 0.5], ["Ni", "2h", 0.5, 0.5, 0.1963], ["Ni", "2h", 0.5, 0.5, 0.3984], ["Ni", "4i", 0, 0.5, 0.094], ["Ni", "4i", 0, 0.5, 0.297], ["Sb", "2g", 0, 0, 0.1957], ["Sb", "2g", 0, 0, 0.3985]], "relaxed_in": "r²SCAN", "starting_structure": "a calculated one from the Alexandria database"}, "values": {"magnetic_order": "ferromagnetic", "kind_of_order_is_decided_in_this_method": false, "net_moment_μB_per_formula_unit": 0.8, "magnetisation_T": 0.038, "site_moments_μB": {"Ni2": 0.1, "Ni3": 0.04, "Ni4": 0.06, "Ni6": 0.08}, "spin_polarisation_at_fermi_level_percent": 14, "list_of_orders": [{"order": "parallel spins", "energy_meV_per_magnetic_atom": 0}, {"order": "no moments", "energy_meV_per_magnetic_atom": 0.2}]}, "ground_state": {"method": "r²SCAN", "program": "dft", "energy_above_hull_meV_per_atom": 35}, "notes_on_the_results": {"notes": ["By their coarse meshes of k-points, the list's energies can be several meV off.", "The magnetic order is undecided, since the lowest states are too close to rank with confidence. One of them has no moments, and the values are for another. DFT often gives a metal weak moments that the real one lacks, so this one's may not be real.", "This is the lowest state found from 11 collinear starts. The list's distances and energies, per magnetic atom, are from rougher runs with fewer k-points, on the structure relaxed from parallel spins. With the full k-points, and relaxed only where that promised a gain, the best other state lies 0.4 meV per magnetic atom higher. The atoms that count as magnetic here are 53% of the Ni.", "Its states at the Fermi level have no value with spin–orbit coupling, since the ground state and the further runs with it and without it don't all have the same net moment, which may or may not be the coupling's doing."]}}